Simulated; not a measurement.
{"formula": "Ag", "space_group": "Fm-3m", "property": "sound speeds, the Debye temperature, and rough estimates of the thermal conductivity", "method": {"name": "Christoffel's equation for sound, starting from the crystal as relaxed in SCAN", "program": "VASP 6.6.1", "run_in": "SCAN", "by_quantity": ["Debye temperature, longitudinal speed of sound, transverse speed of sound: SCAN, from the elastic constants"], "in_general": "The elastic constants, from strained cells in the ground state's own method, give the speeds and the Debye temperature. Cahill's model gives the conductivity of a glass, and Slack's formula a rough one for the crystal, with no scattering calculated and the anharmonicity guessed from Poisson's ratio. In our test on 51 measured crystals, with r²SCAN's elastic constants, Slack's was typically off by a factor of 2.6, either way. The ground state's own program gives the stresses. Our own scripts fit the elastic constants to them, and apply the published formulas."}, "structure": {"cell": {"a": 4.085}, "sites": [["Ag", "4a", 0, 0, 0]], "relaxed_in": "SCAN", "starting_structure": "a measured one from the Crystallography Open Database"}, "values": {"longitudinal_sound_speed_of_a_polycrystal_in_km/s": 3.79, "shear_sound_speed_of_a_polycrystal_in_km/s": 1.72, "Debye_mean_of_the_sound_speeds_in_km/s": 1.91, "highest_sound_speed_in_any_direction_in_km/s": 4.04, "lowest_sound_speed_in_any_direction_in_km/s": 1.27, "acoustic_impedance_of_a_polycrystal_in_MRayl": 39.8, "Debye_temperature_from_the_elastic_constants_in_K": 221, "least_lattice_thermal_conductivity_at_300_K_by_Cahill's_model_in_W/(m_K)": 0.58, "lattice_thermal_conductivity_at_300_K_by_Slack's_formula_in_W/(m_K)": null}, "notes_on_the_results": {"notes": ["Sound, from the elastic constants by VASP's SCAN: in a polycrystal 3.79 km/s lengthwise and 1.72 in shear, from a bulk modulus of 110 GPa, a shear modulus of 31.0 GPa and a density of 10.51 g/cm³. Its acoustic impedance is 39.8 MRayl.", "The three waves' speeds in km/s are 3.55, 2.10 and 2.10 along a. Over all directions they range from 1.27 to 4.04.", "Debye temperature: 221 K, from a mean speed of 1.91 km/s, which is over the single crystal's directions and weights the slowest waves most.", "Cahill's model gives 0.58 W/(m K) at 300 K for the conductivity that its lattice would have as a glass, which is roughly the least that it could have.", "In SCAN it is a metal, whose electrons carry and scatter heat, so Slack's estimate is left out."]}, "run_times": {"this_calculation": ["The learned potential PET-OMat, finite-difference Hessian to precondition DFT's relaxation, 2 runs (1 atom): 1 s each on 4 vCPUs (AMD EPYC).", "VASP, SCAN relaxation in a fixed cell for the elastic constants, 2 runs (1 atom, 28×28×28 k-mesh, 1 step): 1.8 to 2.1 min each on 16 vCPUs (AMD EPYC).", "Together these used 63 vCPU-minutes."]}}